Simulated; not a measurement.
{"formula": "Ti4SnO10", "space_group": "P-1", "property": "electronic permittivity and Born charges", "method": {"name": "HSE06 perturbation theory, with the ions held, on the structure from r²SCAN", "program": "dft", "known_error": "In our tests of HSE06 on 19 crystals without moments, the electronic permittivity was typically 2% from the measured one, and at worst 35% too low."}, "notes": ["The indices and the reflectance, at normal incidence, hold well below the gap and above the vibrations, and the polarisability is by Clausius and Mossotti's relation. A single permittivity is a mean over directions, and the single index and the reflectance follow from the mean electronic permittivity. The principal indices are listed lowest first, and the birefringence is their spread.", "Tensors have x along a and y in the plane of a and b, and a Born tensor is that of the atom at its site's listed position, with a row for each direction of the field. An element's sites are numbered in the structure's order.", "The values leave out spin–orbit coupling.", "The remaining notes are on the crystal's structure and ground state.", "The gap in r²SCAN is typically 20 to 30% too narrow, by our tests."], "caution": "Some of these results are doubtful; see the notes after them.", "values": {"electronic_permittivity": 5.42, "refractive_index": 2.33, "principal_refractive_indices": [2.241, 2.292, 2.449], "birefringence": 0.208, "reflectance_below_the_gap": 0.159, "electronic_polarisability_Å3_per_formula_unit": 23.0, "electronic_permittivity_tensor": [[5.15, -0.09, -0.07], [-0.09, 5.34, -0.38], [-0.07, -0.38, 5.78]], "born_charges_e": [{"site": "Ti1", "mean": 6.45, "tensor": [[6.44, 0.19, 0.14], [0.12, 6.44, 0.04], [0.13, 0.09, 6.48]]}, {"site": "Ti2", "mean": 6.12, "tensor": [[5.54, -0.78, -0.8], [-1.08, 6.43, -0.92], [-0.3, -1.01, 6.4]]}, {"site": "Ti3", "mean": 6.01, "tensor": [[5.84, 0.53, 0.47], [0.65, 5.85, -0.31], [0.38, -0.25, 6.34]]}, {"site": "Ti4", "mean": 5.87, "tensor": [[5.4, -0.5, -0.85], [-0.84, 5.97, -0.78], [-0.36, -0.73, 6.25]]}, {"site": "Ti5", "mean": 6.18, "tensor": [[5.66, -1.08, -0.16], [-0.57, 5.62, -0.61], [-0.87, -0.58, 7.26]]}, {"site": "Sn", "mean": 4.81, "tensor": [[4.67, 0.5, 0.23], [0.41, 4.76, -0.1], [0.3, -0.21, 5.01]]}, {"site": "O1", "mean": -2.84, "tensor": [[-2.65, 1.27, 0.55], [1.23, -2.77, 0.33], [0.49, 0.49, -3.1]]}, {"site": "O2", "mean": -2.84, "tensor": [[-2.88, 1.5, 0.71], [1.55, -3.22, -0.06], [0.72, -0.08, -2.43]]}, {"site": "O3", "mean": -2.92, "tensor": [[-2.91, 1.05, 1.23], [0.92, -2.44, -0.04], [1.32, -0.19, -3.41]]}, {"site": "O4", "mean": -2.91, "tensor": [[-2.93, 1.61, 0.44], [1.62, -3.42, 0.2], [0.42, 0.2, -2.39]]}, {"site": "O5", "mean": -2.91, "tensor": [[-2.94, 1.03, 1.26], [1.03, -2.36, -0.24], [1.31, -0.24, -3.43]]}, {"site": "O6", "mean": -3.12, "tensor": [[-2.91, -1.28, -0.91], [-1.28, -3.04, 0.32], [-0.87, 0.31, -3.41]]}, {"site": "O7", "mean": -3.11, "tensor": [[-3.05, -1.36, -1.11], [-1.34, -2.93, 0.17], [-1.12, 0.08, -3.34]]}, {"site": "O8", "mean": -2.9, "tensor": [[-2.6, -1.37, -0.45], [-1.29, -2.91, 0.27], [-0.58, 0.38, -3.2]]}, {"site": "O9", "mean": -2.82, "tensor": [[-2.39, -0.83, -0.54], [-0.78, -2.8, 0.71], [-0.51, 0.69, -3.26]]}, {"site": "O10", "mean": -2.79, "tensor": [[-2.3, -0.78, -0.55], [-0.82, -2.75, 0.58], [-0.55, 0.59, -3.32]]}]}, "structure": {"cell": {"a": 4.641, "b": 5.525, "c": 12.885, "alpha": 101.91, "beta": 90.05, "gamma": 90.03}, "sites": [["Ti", "1a", 0, 0, 0], ["Ti", "1e", 0.5, 0.5, 0], ["Ti", "2i", 0.0006, 0.5774, 0.4009], ["Ti", "2i", 0.4835, 0.9136, 0.5986], ["Ti", "2i", 0.4972, 0.2968, 0.1996], ["Sn", "2i", 0.0023, 0.7988, 0.2011], ["O", "2i", 0.1949, 0.3458, 0.4625], ["O", "2i", 0.1959, 0.1449, 0.6542], ["O", "2i", 0.2004, 0.5324, 0.265], ["O", "2i", 0.1998, 0.7443, 0.0555], ["O", "2i", 0.1988, 0.9362, 0.8642], ["O", "2i", 0.3018, 0.2481, 0.0624], ["O", "2i", 0.2985, 0.6488, 0.6614], ["O", "2i", 0.3084, 0.8442, 0.4604], ["O", "2i", 0.3179, 0.0449, 0.2625], ["O", "2i", 0.3171, 0.4443, 0.8607]], "relaxed_in": "r²SCAN", "starting_structure": "a calculated one from the Materials Project"}, "ground_state": {"method": "r²SCAN", "program": "dft", "energy_above_hull_meV_per_atom": 30, "magnetic_order": "none"}, "notes_on_the_results": {"notes": ["The structure's stability wasn't tested in HSE06. In r²SCAN a vibration at Γ is imaginary, at 97i cm⁻¹."]}, "run_times": {"this_property": ["HSE06 single point (30 atoms, 16 k-points): 44 s on 16 vCPUs (Intel Xeon).", "HSE06 DFPT permittivity and Born charges with their ground state (30 atoms, 16 k-points, further k-points of its own for the field's response): 4.6 min on 16 vCPUs (Intel Xeon).", "Together these used 86 vCPU-minutes."]}}